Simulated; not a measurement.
{"formula": "W5Ge3", "space_group": "I4/mcm", "property": "optical response and colour of a metal", "method": {"name": "r²SCAN", "program": "dft", "known_error": "In our tests on 21 metals, its reflectance near 633 nm missed the measured one by 4 percentage points in the median, but by 19 to 28 in copper, TiN and AuAl₂, and in an earlier test by 38 in VN."}, "notes": ["The spectrum is that of independent particles, without local fields or spin–orbit coupling. The free electrons' damping isn't calculated, but taken as 0.1 eV. The transitions between bands are smeared by 0.1 eV, and their lifetimes, which would smooth peaks and dips, are left out.", "A reflectance is a flat surface's at normal incidence, and the colour is that of its mirror reflection in daylight. They and ε are means over polarisations. The film is free-standing and has that mean ε, and the sunlight is AM1.5G. The sphere is far smaller than the wavelength, and a value for a range is a mean over photon energy.", "The lowest plasmon is taken as the first energy at which ε₁ rises through zero with an ε₂ under 2, or under 5 if that zero is sharp. The strongest peak of energy loss can lie far higher. Over 8 eV ε₁ often grazes zero, so the plasmon can be many eV wide, and another zero could have counted. Its energy hasn't been tested against measurement."], "caution": "The crystal's structure or ground state is in some doubt; see the notes after the results.", "values": {"unscreened_plasma_energy_of_free_electrons_eV": 3.34, "polarisation_of_plasmon_and_onset": "none, as they are those of the mean ε", "lowest_plasmon_eV": 23.45, "interband_onset_eV": null, "reflectance_percent": {"450 nm": 54, "550 nm": 51, "633 nm": 56, "650 nm": 56}, "permittivity_at_633_nm": {"ε1": 0.02, "ε2": 23}, "interband_ε2": {"0.5 eV": 89, "0.75 eV": 68, "1 eV": 58, "1.25 eV": 46, "1.5 eV": 31, "2 eV": 22, "3 eV": 20, "5 eV": 12}, "colour_CIELAB": {"L*": 77, "a*": 2, "b*": -2, "C*": 3}, "sunlight_absorbed_by_an_opaque_piece_percent": 39, "daylight_through_a_10_nm_film_percent": 21, "width_of_hyperbolic_range_eV": 0.0, "absorption_of_a_small_sphere_in_water_um2_per_um3": {"400 to 700 nm": 11, "700 to 1350 nm": 3.9}, "mean_interband_ε2_from_800_to_2500_nm": 56}, "structure": {"cell": {"a": 9.822, "c": 5.012}, "sites": [["W", "4b", 0, 0.5, 0.25], ["W", "16k", 0.075, 0.2303, 0], ["Ge", "4a", 0, 0, 0.25], ["Ge", "8h", 0.1695, 0.6695, 0]], "relaxed_in": "r²SCAN", "starting_structure": "a calculated one from the Materials Project"}, "ground_state": {"method": "r²SCAN", "program": "dft", "energy_above_hull_meV_per_atom": 225, "magnetic_order": "none"}, "notes_on_the_results": {"notes": ["The free electrons' plasma energy is 3.34 eV (3.3 across c and 3.4 along c). The mean ε₁ first rises through zero at 0.84 eV, but with an ε₂ of 62 that is too damped to count as a plasmon. The lowest zero that is sharp, or has little loss, is the plasmon at 23.45 eV.", "The mean ε₂ of the transitions between bands is already over 1 at 0.3 eV, the lowest energy that is looked at, so no onset is given. A clear window, in which it stays under 1 just above the plasmon, is looked for only where the plasmon lies under 5 eV.", "At 633 nm, by axis, ε is 1.4 + 20i across c and −2.7 + 30i along c. Depending on the polarisation, it reflects 53% across c and 62% along c, a contrast of 9 points.", "The absorption of a small sphere of it in water has no strong, clear peak between 0.5 and 5 eV, but rises to 39 μm² per μm³ by 5 eV. The sphere's plasmon needs ε₁ near −3.5 and a small ε₂.", "From 1.42 eV to 2.21 eV, ε₁ is negative for one polarisation and positive for another, and that is the widest of several such stretches. But to count as hyperbolic it has to be larger in size than ε₂ in both, and no such range is 0.05 eV wide. Within that stretch it comes nearest at 2.04 eV, where ε is 3.2 + 19i across c and −3.3 + 27i along c.", "The remaining notes are on the crystal's structure and ground state.", "Learned potentials relaxed some other structures of this formula and put them higher, and DFT didn't calculate them, so one may still be lower."]}, "run_times": {"this_property": ["r²SCAN single point with independent-particle optics (16 atoms, 320 k-points, 124 empty bands): 62 min on 4 vCPUs (AMD EPYC)."]}}